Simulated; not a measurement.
{"formula": "Ca3Pd4Sn7", "space_group": "C2/m", "property": "orbital make-up of the electronic states", "method": {"name": "r²SCAN, with Löwdin's projections of the states", "program": "our DFT code", "known_error": "In our tests on 61 crystals, our DFT code and VASP agreed within 0.05 eV on a centre and 1 point on a share nine times in ten, but another choice of orbitals often changes a share by 10 to 60% of itself, and typically moves a centre by 0.1 eV, or by 0.3 for an early metal's d and 0.7 for a metal's p."}, "notes": ["Our DFT code projects the states on free atoms' orbitals, made orthogonal by Löwdin's method, and our own script averages over energy, so counts and shares are approximate.", "A shell's centre is the mean energy of the middle 80% of its filled states, over all its element's atoms, and its marks are the means around their 10% and 90% points. Its count includes its share of the bonds, so a formally empty shell has one too.", "Energies are from the Fermi level, and states are counted down to −12 eV, or −17 for Sn 5s and Sn 5p. A shell may have gaps between its marks, so its centre is a mean and needn't be a level. Weight in a distant band can pull a mark far out, and the centre too.", "Densities of states are of both spins, and are converged to about 5%, except beside narrow peaks and in dips. Those at the Fermi level are averaged over about 0.1 eV, so beside a steep edge they take in its tail.", "The rest of the states lies in shells that aren't named, such as most elements' outer s, or in no orbital, as between the atoms. Most metals' empty p shells aren't projected on, so their neighbours' counts and shares take in part of that weight.", "The empty d shell of Ca is projected on for the shares, and not for the counts.", "The d shell of Ca is wide enough to take in part of the neighbours' states, so its weight at the Fermi level can be too high.", "These states are calculated without spin–orbit coupling, which would split Sn 5p."], "structure": {"cell": {"a": 16.943, "b": 4.502, "c": 10.153, "beta": 124.17}, "sites": [["Ca", "2a", 0, 0, 0], ["Ca", "4i", 0.3161, 0, 0.3125], ["Pd", "4i", 0.1247, 0, 0.8493], ["Pd", "4i", 0.3428, 0, 0.7209], ["Sn", "2c", 0, 0, 0.5], ["Sn", "4i", 0.1664, 0, 0.431], ["Sn", "4i", 0.3145, 0, 0.9542], ["Sn", "4i", 0.4963, 0, 0.2683]], "relaxed_in": "r²SCAN", "starting_structure": "a calculated one from the Alexandria database"}, "values": {"filled_shells": {"Pd 4d": {"electrons_per_atom": 9.4, "centre_eV": -3.42, "lower_mark_eV": -4.7, "upper_mark_eV": -2.0}, "Sn 5s": {"electrons_per_atom": 1.5, "centre_eV": -7.35, "lower_mark_eV": -9.8, "upper_mark_eV": -1.9}, "Sn 5p": {"electrons_per_atom": 2.9, "centre_eV": -3.03, "lower_mark_eV": -6.8, "upper_mark_eV": -0.6}}, "states_at_the_fermi_level_per_eV_per_atom": 0.41, "mean_states_per_eV_per_atom_in_ranges_from_the_fermi_level": {"−1.5 to 0 eV": 0.45, "−0.3 to 0 eV": 0.43, "0 to 0.3 eV": 0.42, "0 to 1.5 eV": 0.36}, "shares_at_the_fermi_level_percent": {"Sn 5p": 51, "Ca 3d": 16, "Pd 4d": 14, "Sn 5s": 11, "the rest": 9}, "states_at_the_fermi_level_per_eV_per_atom_of_its_element": {"Ca 3d": 0.3, "Pd 4d": 0.2, "Sn 5s": 0.088, "Sn 5p": 0.42}}, "ground_state": {"method": "r²SCAN", "program": "our DFT code", "energy_above_hull_meV_per_atom": 48, "magnetic_order": "none"}, "notes_on_the_results": {"notes": ["Within 1.5 eV of the Fermi level the density of states, per eV and atom and averaged over about 0.1 eV, is highest (0.52) at the lower end of that range. Within 1.5 eV of the Fermi level it is lowest (0.30) at +0.95 eV."]}, "run_times": {"this_property": ["Our DFT code, r²SCAN single point with density of states, 2 runs (14 atoms, 9×9×9 k-mesh, 16×16×16 k-mesh for the density of states): 3.9 to 6.0 min each on 16 vCPUs.", "Of these, the runs added for the analysis of the shells (methods run: r²SCAN) used 62 vCPU-minutes.", "Of these, the runs added for the analysis of the Fermi level (methods run: r²SCAN) used 95 vCPU-minutes.", "A calculation may also rest on runs that weren't added for it."]}}